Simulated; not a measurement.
{"formula": "FeAl2", "space_group": "Fd-3m", "property": "Bader charges", "method": {"name": "r²SCAN, with Bader's analysis of the density", "program": "our DFT code", "known_error": "In our tests on over 100 crystals, our DFT code's and VASP's mean charges of an element differed by 0.01 e in the median, and by about 0.3 e at most, in perchlorates, where our DFT code's match a calculation with all the electrons."}, "notes": ["Sites are numbered by element in the order of the structure's list, and are given only where an element's atoms differ by 0.05 e or more.", "A Bader charge is not an oxidation state: in a salt it's usually smaller, and in an alloy it also counts how the atoms share the space.", "Our own script averages the atoms' charges, and gives any maximum of the density on a bond between two like atoms of a non-metal or metalloid to those atoms.", "Electrons between the atoms, as in an electride, count as an atom's unless the density has a maximum there.", "The remaining notes are on the crystal's structure and ground state.", "r²SCAN puts the magnetic metals Cr, Fe and Co too low in energy beside many of their compounds, so one that has been made can seem unstable, most of all where that element is among its competing phases.", "r²SCAN can give a metal moments that are too large, or that the real one lacks, and can choose the wrong order."], "values": {"mean_charges_e": {"Fe": -2.76, "Al": 1.38}, "charges_of_unlike_sites_e": {"Al1": 1.49, "Al2": 1.34}, "mean_basin_volumes_Å3": {"Fe": 23.2, "Al": 8.9}}, "structure": {"origin_choice": 2, "cell": {"a": 10.94}, "sites": [["Fe", "32e", 0.217, 0.217, 0.217], ["Al", "16c", 0, 0, 0], ["Al", "48f", 0.4248, 0.125, 0.125]], "relaxed_in": "r²SCAN", "starting_structure": "a calculated one from the Open Quantum Materials Database"}, "ground_state": {"method": "r²SCAN", "program": "our DFT code", "energy_above_hull_meV_per_atom": 69, "magnetic_order": "antiferromagnetic"}, "notes_on_the_results": {"notes": ["The remaining notes are on the crystal's structure and ground state.", "The crystal lies 69 meV per atom above another structure of this formula, one built by analogy with a form of RuAl₂, in space group I4/mmm."]}, "run_times": {"this_property": ["Our DFT code, r²SCAN single point with Bader charges (24 atoms, 7×7×7 k-mesh, spin-polarised): 54 s on 16 vCPUs (AMD EPYC)."]}}